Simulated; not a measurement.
{"formula": "Rb2NaZn2F7", "space_group": "I4/mmm", "property": "effective masses", "method": {"name": "r²SCAN without spin–orbit coupling or phonons, as the bare bands' conductivity masses, averaged over each edge's carriers at 300 K", "program": "The DFT code and BoltzTraP2 26.3.1", "known_error": "In our tests against HSE06 with spin–orbit coupling, r²SCAN's mean masses were 8% off for the electrons of 12 semiconductors and 13% off for the holes of nine, which were mostly too light."}, "notes": ["A carrier's mass is the harmonic mean over directions.", "The distance to the next band is the least at one k-point, among the states within 0.1 eV of the edge.", "Values are capped at 50 mₑ. A heavier mass is only rough, and the interpolation's noise can make it far too light.", "Coordinates of k are in the reciprocal axes of the conventional cell.", "The remaining notes are on the crystal's structure and ground state.", "The gap of a halide in r²SCAN is typically 25 to 35% too narrow, by our tests."], "values": {"electron_mass_mₑ": 0.49, "electron_masses_by_direction_mₑ": {"in the ab plane": 0.49, "along c": 0.51}, "electron_density_of_states_mass_mₑ": 0.49, "effective_density_of_conduction_states_at_300_K_per_cm3": 8.6e+18, "conduction_bottom_at": "Γ", "distance_to_the_next_conduction_band_eV": 1.62, "hole_mass_mₑ": 2.6, "hole_masses_by_direction_mₑ": {"in the ab plane": 1.7, "along c": "over 50"}, "hole_density_of_states_mass_mₑ": 14, "effective_density_of_valence_states_at_300_K_per_cm3": 1.4e+21, "valence_top_at": "zone-boundary point k = (0.5, 0.5, 0.5)", "distance_to_the_next_valence_band_eV": 0.0}, "structure": {"cell": {"a": 4.065, "c": 21.558}, "sites": [["Rb", "4e", 0, 0, 0.1828], ["Na", "2a", 0, 0, 0], ["Zn", "4e", 0, 0, 0.4084], ["F", "2b", 0, 0, 0.5], ["F", "4e", 0, 0, 0.3148], ["F", "8g", 0, 0.5, 0.0878]], "relaxed_in": "r²SCAN", "starting_structure": "a calculated one from the Alexandria database"}, "ground_state": {"method": "r²SCAN", "program": "dft", "energy_above_hull_meV_per_atom": 51, "magnetic_order": "none"}, "notes_on_the_results": {"notes": ["Holes, whose edge lies at the zone-boundary point k = (0.5, 0.5, 0.5): 1.73 mₑ in the ab plane and 1700 along c, with a harmonic mean of 2.59. Their density-of-states mass, with all bands and valleys, is 14.3 mₑ. Two bands meet at the edge, to within 5 meV."]}, "run_times": {"this_property": ["r²SCAN single point with band energies, 2 runs (12 atoms, 64 k-points): 10 s (bands at 40 k-points) and 11 s (bands at 72 k-points) on 4 vCPUs (Intel Xeon).", "r²SCAN single point with band energies, 4 runs (12 atoms, 64 k-points): from 11 s (bands at 251 k-points) to 19 s (bands at 320 k-points) on 16 vCPUs (Intel Xeon), summing to 58 s.", "BoltzTraP2, band interpolation and Boltzmann transport (12 atoms, 4 bands, 517 irreducible k-points): 14 s on 4 vCPUs (AMD EPYC).", "Together these used 18 vCPU-minutes."]}}